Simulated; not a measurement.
{"material": "amorphous Ti₀.₆Tb₀.₄O₁.₈ on GaN", "family": "amorphous insulators on GaN and silicon carbide", "design": {"channel": "GaN", "host": "Ti", "guest": "Tb", "share": 0.4, "nitrogen": 0}, "what": "one periodic stack of amorphous Ti₀.₆Tb₀.₄O₁.₈ and GaN(0001), with two interfaces", "formula": "Ga120Tb16Ti24H18N120O81", "method": "Quenched from the melt with the learned potential PET-MAD, and partly relaxed in r²SCAN (our DFT code) with the channel's inner planes held. The barriers use this stack's line-up, HSE06 edges for the channel, and dielectric-dependent PBE0 edges for the vibrating glass. The channel is two mirrored halves, whose backs are capped with hydrogen and face each other across a gap.", "check_against_measurements": {"summary": "Barriers for holes were compared with 18 photoemission values from three groups, mostly of simple oxides on GaN. A change of insulator within one group's values was 0.63 eV off, against 1.03 eV for predicting no change, but among the metal oxides alone it was hardly better than predicting no change. Barriers for electrons failed the same check (1.6 eV off, no better than no change), and oxynitrides, the interface's own dipole and the other properties are unchecked.", "properties": {"barrier for holes": {"bar": "missed, with an error in a change of 0.63 eV, where 0.5 was allowed and predicting no change gives 1.03", "least_change_taken_as_resolved": "0.65 eV"}}, "failed": {"barrier for electrons": "an error in a change of 1.63 eV, against a bar of 0.50 and 1.60 for predicting no change"}}, "known_limit": "Against 12 measured cases on GaN and SiC, ten of this method's conduction edges were within about 0.8 eV, as often high as low. MgO's was about 3 eV too low, and that of an oxide of Al and Ti 1.5 eV too high. So a change in the barrier for electrons between insulators was no better than predicting none. Where our DFT code holds a lanthanide's 4f shell in the core, it uses pslibrary's PAW files with an added f projector. That projector was set by agreement with VASP, so a repeat in VASP isn't wholly independent.", "caveats": ["The learned potential treated Tb as Y. DFT has Tb with its 4f shell in the core, so the edges leave out any 4f levels.", "By our own rule, a cell is partly crystallised if its cations' strongest Bragg peak is over half a perfect crystal's. Glassy ones have 0.15 to 0.4 of it, and some lie between.", "The hybrid's gaps of these glasses can miss those of real films by about 2 eV either way. Silica's is 9.9 eV against a measured 8.9 (Afanas'ev and Stesmans, 2000), and MgO's barriers on GaN are 2.3 eV for holes and 0.1 for electrons, against a measured 1.2 and 2.8 (Supardan and colleagues, 2019)."], "against_photoemission": "This very pair wasn't compared. In the check's TiO₂ on GaN, the insulator's conduction edge over the channel's valence edge is 0.53 eV above one group's measured value, and the barrier for holes is 0.34 eV above one group's measured value. This design may miss by another amount.", "quench_ps": 13.8, "partly_crystallised": false, "strongest_bragg_peak_of_the_cations": 0.287, "barriers_ev": {"electrons": 1.229, "holes": 0.763}, "r2scan_gap_at_one_k_point_ev": 2.041, "largest_force_left_ev_angstrom": 0.388, "structure_from_learned_potential": {"lattice_angstrom": [[9.567, 5.524, 0.0], [-9.567, 5.524, 0.0], [0.0, 0.0, 45.714]], "sites_fractional": [["Ga", 0.9994, 0.4977, 0.6128], ["Ga", 0.1663, 0.8308, 0.6152], ["Ga", 0.9941, 0.9963, 0.6146], ["Ga", 0.1644, 0.3285, 0.6135], ["Ga", 0.3342, 0.6671, 0.613], ["Ga", 0.3215, 0.1559, 0.617], ["Ga", 0.496, 0.4969, 0.6068], ["Ga", 0.6646, 0.833, 0.6152], ["Ga", 0.4974, 0.9977, 0.6127], ["Ga", 0.6655, 0.328, 0.6118], ["Ga", 0.8275, 0.6576, 0.614], ["Ga", 0.8275, 0.1624, 0.6136], ["N", 0.1665, 0.6648, 0.5999], ["N", 0.3303, 0.9986, 0.5998], ["N", 0.162, 0.1608, 0.5995], ["N", 0.3294, 0.497, 0.599], ["N", 0.5011, 0.8329, 0.5992], ["N", 0.4931, 0.3264, 0.6016], ["N", 0.6639, 0.6656, 0.6], ["N", 0.8292, 0.9958, 0.5996], ["N", 0.6632, 0.1626, 0.5981], ["N", 0.8314, 0.4961, 0.5984], ["N", 0.9952, 0.8278, 0.6017], ["N", 0.9977, 0.3292, 0.6004], ["Ga", 0.1667, 0.667, 0.5571], ["Ga", 0.3328, 1.0, 0.5574], ["Ga", 0.1662, 0.1654, 0.5573], ["Ga", 0.3311, 0.4997, 0.556], ["Ga", 0.5009, 0.8339, 0.5569], ["Ga", 0.4984, 0.33, 0.5568], ["Ga", 0.6682, 0.6688, 0.5565], ["Ga", 0.8331, 0.9996, 0.5572], ["Ga", 0.6664, 0.1655, 0.5563], ["Ga", 0.8335, 0.4998, 0.5564], ["Ga", 0.0001, 0.8332, 0.5579], ["Ga", 0.9994, 0.3324, 0.5572], ["N", 0.0, 0.5, 0.5429], ["N", 0.1667, 0.8333, 0.5429], ["N", 0.0, 0.0, 0.5429], ["N", 0.1667, 0.3333, 0.5429], ["N", 0.3333, 0.6667, 0.5429], ["N", 0.3333, 0.1667, 0.5429], ["N", 0.5, 0.5, 0.5429], ["N", 0.6667, 0.8333, 0.5429], ["N", 0.5, 0.0, 0.5429], ["N", 0.6667, 0.3333, 0.5429], ["N", 0.8333, 0.6667, 0.5429], ["N", 0.8333, 0.1667, 0.5429], ["Ga", 0.0, 0.5, 0.5001], ["Ga", 0.1667, 0.8333, 0.5001], ["Ga", 0.0, 0.0, 0.5001], ["Ga", 0.1667, 0.3333, 0.5001], ["Ga", 0.3333, 0.6667, 0.5001], ["Ga", 0.3333, 0.1667, 0.5001], ["Ga", 0.5, 0.5, 0.5001], ["Ga", 0.6667, 0.8333, 0.5001], ["Ga", 0.5, 0.0, 0.5001], ["Ga", 0.6667, 0.3333, 0.5001], ["Ga", 0.8333, 0.6667, 0.5001], ["Ga", 0.8333, 0.1667, 0.5001], ["N", 0.1667, 0.6667, 0.4861], ["N", 0.3333, 1.0, 0.4861], ["N", 0.1667, 0.1667, 0.4861], ["N", 0.3333, 0.5, 0.4861], ["N", 0.5, 0.8333, 0.4861], ["N", 0.5, 0.3333, 0.4861], ["N", 0.6667, 0.6667, 0.4861], ["N", 0.8333, 1.0, 0.4861], ["N", 0.6667, 0.1667, 0.4861], ["N", 0.8333, 0.5, 0.4861], ["N", 0.0, 0.8333, 0.4861], ["N", 1.0, 0.3333, 0.4861], ["Ga", 0.1667, 0.6667, 0.4433], ["Ga", 0.3333, 1.0, 0.4433], ["Ga", 0.1667, 0.1667, 0.4433], ["Ga", 0.3333, 0.5, 0.4433], ["Ga", 0.5, 0.8333, 0.4433], ["Ga", 0.5, 0.3333, 0.4433], ["Ga", 0.6667, 0.6667, 0.4433], ["Ga", 0.8333, 1.0, 0.4433], ["Ga", 0.6667, 0.1667, 0.4433], ["Ga", 0.8333, 0.5, 0.4433], ["Ga", 0.0, 0.8333, 0.4433], ["Ga", 1.0, 0.3333, 0.4433], ["N", 0.0, 0.5, 0.4293], ["N", 0.1667, 0.8333, 0.4293], ["N", 0.0, 0.0, 0.4293], ["N", 0.1667, 0.3333, 0.4293], ["N", 0.3333, 0.6667, 0.4293], ["N", 0.3333, 0.1667, 0.4293], ["N", 0.5, 0.5, 0.4293], ["N", 0.6667, 0.8333, 0.4293], ["N", 0.5, 0.0, 0.4293], ["N", 0.6667, 0.3333, 0.4293], ["N", 0.8333, 0.6667, 0.4293], ["N", 0.8333, 0.1667, 0.4293], ["Ga", 0.0, 0.5, 0.3865], ["Ga", 0.1667, 0.8333, 0.3865], ["Ga", 0.0, 0.0, 0.3865], ["Ga", 0.1667, 0.3333, 0.3865], ["Ga", 0.3333, 0.6667, 0.3865], ["Ga", 0.3333, 0.1667, 0.3865], ["Ga", 0.5, 0.5, 0.3865], ["Ga", 0.6667, 0.8333, 0.3865], ["Ga", 0.5, 0.0, 0.3865], ["Ga", 0.6667, 0.3333, 0.3865], ["Ga", 0.8333, 0.6667, 0.3865], ["Ga", 0.8333, 0.1667, 0.3865], ["N", 0.1667, 0.6667, 0.3725], ["N", 0.3333, 1.0, 0.3725], ["N", 0.1667, 0.1667, 0.3725], ["N", 0.3333, 0.5, 0.3725], ["N", 0.5, 0.8333, 0.3725], ["N", 0.5, 0.3333, 0.3725], ["N", 0.6667, 0.6667, 0.3725], ["N", 0.8333, 1.0, 0.3725], ["N", 0.6667, 0.1667, 0.3725], ["N", 0.8333, 0.5, 0.3725], ["N", 0.0, 0.8333, 0.3725], ["N", 1.0, 0.3333, 0.3725], ["H", 0.3333, 1.0, 0.3502], ["H", 0.1667, 0.1667, 0.3502], ["H", 0.3333, 0.5, 0.3502], ["H", 0.5, 0.8333, 0.3502], ["H", 0.6667, 0.6667, 0.3502], ["H", 0.6667, 0.1667, 0.3502], ["H", 0.8333, 0.5, 0.3502], ["H", 0.0, 0.8333, 0.3502], ["H", 1.0, 0.3333, 0.3502], ["Ga", 0.0018, 0.5078, 0.0006], ["Ga", 0.17, 0.8396, 0.0004], ["Ga", 0.0016, 0.0043, 0.0014], ["Ga", 0.1616, 0.3327, 0.9984], ["Ga", 0.3315, 0.6712, 0.0003], ["Ga", 0.3358, 0.1701, 0.9981], ["Ga", 0.5049, 0.5048, 0.0012], ["Ga", 0.6711, 0.8401, 0.0003], ["Ga", 0.5033, 0.0053, 0.9975], ["Ga", 0.67, 0.3398, 0.0001], ["Ga", 0.8377, 0.6751, 0.0017], ["Ga", 0.8341, 0.1716, 0.9989], ["N", 0.1689, 0.6725, 0.0153], ["N", 0.3384, 0.0055, 0.0133], ["N", 0.17, 0.1711, 0.0135], ["N", 0.3322, 0.5012, 0.0122], ["N", 0.5017, 0.8377, 0.013], ["N", 0.5008, 0.3358, 0.0138], ["N", 0.6696, 0.6736, 0.0151], ["N", 0.8355, 0.0066, 0.0143], ["N", 0.668, 0.1719, 0.0133], ["N", 0.8342, 0.5058, 0.0143], ["N", 0.0043, 0.8387, 0.0149], ["N", 0.9991, 0.3386, 0.0136], ["Ga", 0.167, 0.6675, 0.0572], ["Ga", 0.3347, 0.0011, 0.0561], ["Ga", 0.1679, 0.1677, 0.0563], ["Ga", 0.3327, 0.4998, 0.0561], ["Ga", 0.5003, 0.8344, 0.0562], ["Ga", 0.4999, 0.333, 0.0565], ["Ga", 0.6672, 0.6679, 0.0573], ["Ga", 0.8336, 0.0011, 0.0569], ["Ga", 0.6668, 0.167, 0.0562], ["Ga", 0.8334, 0.5004, 0.0569], ["Ga", 0.001, 0.8339, 0.0572], ["Ga", 0.9998, 0.3337, 0.0564], ["N", 0.0, 0.5, 0.0708], ["N", 0.1667, 0.8333, 0.0708], ["N", 0.0, 0.0, 0.0708], ["N", 0.1667, 0.3333, 0.0708], ["N", 0.3333, 0.6667, 0.0708], ["N", 0.3333, 0.1667, 0.0708], ["N", 0.5, 0.5, 0.0708], ["N", 0.6667, 0.8333, 0.0708], ["N", 0.5, 0.0, 0.0708], ["N", 0.6667, 0.3333, 0.0708], ["N", 0.8333, 0.6667, 0.0708], ["N", 0.8333, 0.1667, 0.0708], ["Ga", 0.0, 0.5, 0.1136], ["Ga", 0.1667, 0.8333, 0.1136], ["Ga", 0.0, 0.0, 0.1136], ["Ga", 0.1667, 0.3333, 0.1136], ["Ga", 0.3333, 0.6667, 0.1136], ["Ga", 0.3333, 0.1667, 0.1136], ["Ga", 0.5, 0.5, 0.1136], ["Ga", 0.6667, 0.8333, 0.1136], ["Ga", 0.5, 0.0, 0.1136], ["Ga", 0.6667, 0.3333, 0.1136], ["Ga", 0.8333, 0.6667, 0.1136], ["Ga", 0.8333, 0.1667, 0.1136], ["N", 0.1667, 0.6667, 0.1276], ["N", 0.3333, 1.0, 0.1276], ["N", 0.1667, 0.1667, 0.1276], ["N", 0.3333, 0.5, 0.1276], ["N", 0.5, 0.8333, 0.1276], ["N", 0.5, 0.3333, 0.1276], ["N", 0.6667, 0.6667, 0.1276], ["N", 0.8333, 1.0, 0.1276], ["N", 0.6667, 0.1667, 0.1276], ["N", 0.8333, 0.5, 0.1276], ["N", 0.0, 0.8333, 0.1276], ["N", 1.0, 0.3333, 0.1276], ["Ga", 0.1667, 0.6667, 0.1704], ["Ga", 0.3333, 1.0, 0.1704], ["Ga", 0.1667, 0.1667, 0.1704], ["Ga", 0.3333, 0.5, 0.1704], ["Ga", 0.5, 0.8333, 0.1704], ["Ga", 0.5, 0.3333, 0.1704], ["Ga", 0.6667, 0.6667, 0.1704], ["Ga", 0.8333, 1.0, 0.1704], ["Ga", 0.6667, 0.1667, 0.1704], ["Ga", 0.8333, 0.5, 0.1704], ["Ga", 0.0, 0.8333, 0.1704], ["Ga", 1.0, 0.3333, 0.1704], ["N", 0.0, 0.5, 0.1844], ["N", 0.1667, 0.8333, 0.1844], ["N", 0.0, 0.0, 0.1844], ["N", 0.1667, 0.3333, 0.1844], ["N", 0.3333, 0.6667, 0.1844], ["N", 0.3333, 0.1667, 0.1844], ["N", 0.5, 0.5, 0.1844], ["N", 0.6667, 0.8333, 0.1844], ["N", 0.5, 0.0, 0.1844], ["N", 0.6667, 0.3333, 0.1844], ["N", 0.8333, 0.6667, 0.1844], ["N", 0.8333, 0.1667, 0.1844], ["Ga", 0.0, 0.5, 0.2273], ["Ga", 0.1667, 0.8333, 0.2273], ["Ga", 0.0, 0.0, 0.2273], ["Ga", 0.1667, 0.3333, 0.2273], ["Ga", 0.3333, 0.6667, 0.2273], ["Ga", 0.3333, 0.1667, 0.2273], ["Ga", 0.5, 0.5, 0.2273], ["Ga", 0.6667, 0.8333, 0.2273], ["Ga", 0.5, 0.0, 0.2273], ["Ga", 0.6667, 0.3333, 0.2273], ["Ga", 0.8333, 0.6667, 0.2273], ["Ga", 0.8333, 0.1667, 0.2273], ["N", 0.1667, 0.6667, 0.2413], ["N", 0.3333, 1.0, 0.2413], ["N", 0.1667, 0.1667, 0.2413], ["N", 0.3333, 0.5, 0.2413], ["N", 0.5, 0.8333, 0.2413], ["N", 0.5, 0.3333, 0.2413], ["N", 0.6667, 0.6667, 0.2413], ["N", 0.8333, 1.0, 0.2413], ["N", 0.6667, 0.1667, 0.2413], ["N", 0.8333, 0.5, 0.2413], ["N", 0.0, 0.8333, 0.2413], ["N", 1.0, 0.3333, 0.2413], ["H", 0.3333, 1.0, 0.2636], ["H", 0.1667, 0.1667, 0.2636], ["H", 0.3333, 0.5, 0.2636], ["H", 0.5, 0.8333, 0.2636], ["H", 0.6667, 0.6667, 0.2636], ["H", 0.6667, 0.1667, 0.2636], ["H", 0.8333, 0.5, 0.2636], ["H", 0.0, 0.8333, 0.2636], ["H", 1.0, 0.3333, 0.2636], ["Tb", 0.5128, 0.1976, 0.9274], ["Ti", 0.7552, 0.6919, 0.8172], ["O", 0.0337, 0.6194, 0.7587], ["O", 0.985, 0.9575, 0.7576], ["Tb", 0.4963, 0.6748, 0.9348], ["Ti", 0.2817, 0.2604, 0.7974], ["O", 0.7061, 0.5142, 0.8225], ["O", 0.698, 0.3515, 0.8727], ["O", 0.0185, 0.5535, 0.9616], ["Ti", 0.1463, 0.1731, 0.6742], ["O", 0.2628, 0.0744, 0.7774], ["Ti", 0.6665, 0.0182, 0.9316], ["O", 0.8711, 0.7577, 0.8553], ["O", 0.9798, 0.8776, 0.908], ["O", 0.8135, 0.886, 0.7106], ["O", 0.7875, 0.1316, 0.6529], ["O", 0.5202, 0.122, 0.7572], ["O", 0.5499, 0.8587, 0.9069], ["Ti", 0.4023, 0.0362, 0.7893], ["O", 0.6754, 0.3711, 0.9594], ["Tb", 0.9025, 0.5211, 0.8028], ["O", 0.3293, 0.5784, 0.9026], ["O", 0.3283, 0.1351, 0.8953], ["O", 0.8554, 0.5831, 0.9041], ["O", 0.5806, 0.4282, 0.7188], ["O", 0.7347, 0.6665, 0.7465], ["O", 0.6626, 0.1387, 0.9068], ["O", 0.372, 0.8317, 0.6994], ["O", 0.9762, 0.5756, 0.8569], ["Ti", 0.6874, 0.5247, 0.9404], ["O", 0.6727, 0.8278, 0.6566], ["O", 0.9339, 0.743, 0.7993], ["O", 0.7786, 0.6, 0.6525], ["O", 0.8195, 0.1383, 0.7559], ["Tb", 0.0369, 0.188, 0.7421], ["O", 0.9731, 0.1614, 0.6956], ["O", 0.1798, 0.4423, 0.8556], ["O", 0.5333, 0.0288, 0.9571], ["O", 0.9746, 0.3872, 0.9154], ["Ti", 0.3124, 0.9506, 0.6812], ["O", 0.8252, 0.1678, 0.9583], ["O", 0.3426, 0.6519, 0.7575], ["Tb", 0.6474, 0.1473, 0.8527], ["O", 0.2521, 0.1617, 0.8327], ["O", 0.5434, 0.5337, 0.9615], ["Ti", 0.163, 0.6888, 0.943], ["O", 0.8797, 0.2759, 0.864], ["O", 0.6972, 0.7022, 0.9132], ["O", 0.395, 0.3426, 0.7646], ["O", 0.2753, 0.121, 0.6566], ["Ti", 0.1509, 0.5459, 0.765], ["Tb", 0.0354, 0.9752, 0.8178], ["Tb", 0.6576, 0.5302, 0.8733], ["O", 0.1907, 0.3232, 0.6528], ["O", 0.8325, 0.6966, 0.9608], ["Tb", 0.1026, 0.8424, 0.7546], ["O", 0.3394, 0.1662, 0.9578], ["O", 0.5641, 0.6424, 0.799], ["O", 0.4252, 0.4518, 0.8633], ["O", 0.9833, 0.5012, 0.6528], ["Ti", 0.8251, 0.0178, 0.6799], ["O", 0.3121, 0.4337, 0.8073], ["O", 0.9902, 0.986, 0.9612], ["Ti", 0.9809, 0.2439, 0.9314], ["O", 0.4166, 0.727, 0.8316], ["O", 0.6665, 0.9587, 0.8433], ["Ti", 0.4361, 0.5716, 0.8314], ["O", 0.4579, 0.1233, 0.8249], ["O", 0.5146, 0.6746, 0.7044], ["O", 0.7926, 0.2509, 0.8108], ["O", 0.2952, 0.8588, 0.776], ["O", 0.7621, 0.3278, 0.7025], ["O", 0.6186, 0.8253, 0.7586], ["Ti", 0.2603, 0.4098, 0.8843], ["Tb", 0.7945, 0.9068, 0.8736], ["O", 0.1303, 0.2464, 0.9045], ["Ti", 0.8839, 0.4203, 0.8828], ["Tb", 0.3588, 0.7735, 0.8768], ["Ti", 0.9963, 0.7305, 0.8811], ["O", 0.1154, 0.2966, 0.9593], ["O", 0.6309, 0.6985, 0.8487], ["Tb", 0.4651, 0.8743, 0.7443], ["O", 0.0701, 0.4706, 0.8004], ["O", 0.682, 0.3127, 0.6515], ["Tb", 0.486, 0.5688, 0.753], ["O", 0.2167, 0.2151, 0.7113], ["O", 0.7901, 0.8787, 0.8009], ["Ti", 0.746, 0.4468, 0.7294], ["O", 0.3782, 0.6736, 0.6515], ["O", 0.4291, 0.9888, 0.8704], ["O", 0.2276, 0.9584, 0.7152], ["O", 0.653, 0.002, 0.698], ["Ti", 0.793, 0.8488, 0.7524], ["O", 0.1805, 0.8426, 0.9599], ["O", 0.3192, 0.6812, 0.9593], ["Ti", 0.7159, 0.1866, 0.7751], ["Ti", 0.3137, 0.0598, 0.8586], ["Ti", 0.6091, 0.8569, 0.8102], ["Tb", 0.3884, 0.1981, 0.7302], ["Ti", 0.4922, 0.7875, 0.6784], ["O", 0.5614, 0.4138, 0.9136], ["Ti", 0.8323, 0.4732, 0.6707], ["O", 0.9577, 0.0647, 0.8468], ["O", 0.8611, 0.5913, 0.7044], ["O", 0.4932, 0.9944, 0.6531], ["Ti", 0.8469, 0.8481, 0.9381], ["O", 0.9771, 0.0141, 0.6547], ["O", 0.1881, 0.838, 0.6547], ["Tb", 0.1615, 0.0864, 0.9275], ["O", 0.1097, 0.4044, 0.7423], ["O", 0.7596, 0.3787, 0.7655], ["O", 0.1498, 0.898, 0.8544], ["O", 0.4829, 0.1306, 0.6952], ["Tb", 0.0108, 0.278, 0.8282], ["O", 0.8444, 0.0273, 0.9164], ["O", 0.5725, 0.9879, 0.7922], ["O", 0.1594, 0.7317, 0.9025], ["Tb", 0.7114, 0.6753, 0.6926], ["O", 0.6815, 0.8531, 0.9593], ["O", 0.0957, 0.1896, 0.7913], ["Ti", 0.6369, 0.1452, 0.6782]]}, "structure_after_r2scan": {"lattice_angstrom": [[9.567, 5.524, 0.0], [-9.567, 5.524, 0.0], [0.0, 0.0, 45.714]], "sites_fractional": [["Ga", 0.9994, 0.497, 0.6134], ["Ga", 0.1671, 0.8303, 0.616], ["Ga", 0.9947, 0.996, 0.6144], ["Ga", 0.166, 0.3289, 0.6138], ["Ga", 0.3363, 0.6659, 0.6134], ["Ga", 0.322, 0.1552, 0.6159], ["Ga", 0.4952, 0.4967, 0.6077], ["Ga", 0.6668, 0.8329, 0.6155], ["Ga", 0.4969, 0.9959, 0.6125], ["Ga", 0.6644, 0.3273, 0.612], ["Ga", 0.8281, 0.6571, 0.6144], ["Ga", 0.8276, 0.1626, 0.6133], ["N", 0.1677, 0.664, 0.6005], ["N", 0.33, 0.9963, 0.5996], ["N", 0.1615, 0.1605, 0.5992], ["N", 0.3294, 0.4963, 0.5986], ["N", 0.5027, 0.8321, 0.5992], ["N", 0.4932, 0.3267, 0.6012], ["N", 0.6643, 0.6646, 0.6003], ["N", 0.8302, 0.9962, 0.5996], ["N", 0.6626, 0.1621, 0.5982], ["N", 0.8313, 0.4954, 0.5987], ["N", 0.9963, 0.8274, 0.6018], ["N", 0.9985, 0.3293, 0.6005], ["Ga", 0.1669, 0.667, 0.5576], ["Ga", 0.3327, 0.9995, 0.5574], ["Ga", 0.166, 0.1656, 0.5572], ["Ga", 0.3313, 0.4996, 0.5561], ["Ga", 0.5011, 0.8337, 0.557], ["Ga", 0.4984, 0.3304, 0.5569], ["Ga", 0.668, 0.6685, 0.5568], ["Ga", 0.8331, 0.9996, 0.5573], ["Ga", 0.6662, 0.1655, 0.5564], ["Ga", 0.8335, 0.4998, 0.5567], ["Ga", 0.0003, 0.8331, 0.5581], ["Ga", 0.9997, 0.3326, 0.5574], ["N", 0.0, 0.5, 0.5429], ["N", 0.1667, 0.8333, 0.5429], ["N", 0.0, 0.0, 0.5429], ["N", 0.1667, 0.3333, 0.5429], ["N", 0.3333, 0.6667, 0.5429], ["N", 0.3333, 0.1667, 0.5429], ["N", 0.5, 0.5, 0.5429], ["N", 0.6667, 0.8333, 0.5429], ["N", 0.5, 0.0, 0.5429], ["N", 0.6667, 0.3333, 0.5429], ["N", 0.8333, 0.6667, 0.5429], ["N", 0.8333, 0.1667, 0.5429], ["Ga", 0.0, 0.5, 0.5001], ["Ga", 0.1667, 0.8333, 0.5001], ["Ga", 0.0, 0.0, 0.5001], ["Ga", 0.1667, 0.3333, 0.5001], ["Ga", 0.3333, 0.6667, 0.5001], ["Ga", 0.3333, 0.1667, 0.5001], ["Ga", 0.5, 0.5, 0.5001], ["Ga", 0.6667, 0.8333, 0.5001], ["Ga", 0.5, 0.0, 0.5001], ["Ga", 0.6667, 0.3333, 0.5001], ["Ga", 0.8333, 0.6667, 0.5001], ["Ga", 0.8333, 0.1667, 0.5001], ["N", 0.1667, 0.6667, 0.4861], ["N", 0.3333, 1.0, 0.4861], ["N", 0.1667, 0.1667, 0.4861], ["N", 0.3333, 0.5, 0.4861], ["N", 0.5, 0.8333, 0.4861], ["N", 0.5, 0.3333, 0.4861], ["N", 0.6667, 0.6667, 0.4861], ["N", 0.8333, 1.0, 0.4861], ["N", 0.6667, 0.1667, 0.4861], ["N", 0.8333, 0.5, 0.4861], ["N", 0.0, 0.8333, 0.4861], ["N", 1.0, 0.3333, 0.4861], ["Ga", 0.1667, 0.6667, 0.4433], ["Ga", 0.3333, 1.0, 0.4433], ["Ga", 0.1667, 0.1667, 0.4433], ["Ga", 0.3333, 0.5, 0.4433], ["Ga", 0.5, 0.8333, 0.4433], ["Ga", 0.5, 0.3333, 0.4433], ["Ga", 0.6667, 0.6667, 0.4433], ["Ga", 0.8333, 1.0, 0.4433], ["Ga", 0.6667, 0.1667, 0.4433], ["Ga", 0.8333, 0.5, 0.4433], ["Ga", 0.0, 0.8333, 0.4433], ["Ga", 1.0, 0.3333, 0.4433], ["N", 0.0, 0.5, 0.4293], ["N", 0.1667, 0.8333, 0.4293], ["N", 0.0, 0.0, 0.4293], ["N", 0.1667, 0.3333, 0.4293], ["N", 0.3333, 0.6667, 0.4293], ["N", 0.3333, 0.1667, 0.4293], ["N", 0.5, 0.5, 0.4293], ["N", 0.6667, 0.8333, 0.4293], ["N", 0.5, 0.0, 0.4293], ["N", 0.6667, 0.3333, 0.4293], ["N", 0.8333, 0.6667, 0.4293], ["N", 0.8333, 0.1667, 0.4293], ["Ga", 0.0, 0.5, 0.3865], ["Ga", 0.1667, 0.8333, 0.3865], ["Ga", 0.0, 0.0, 0.3865], ["Ga", 0.1667, 0.3333, 0.3865], ["Ga", 0.3333, 0.6667, 0.3865], ["Ga", 0.3333, 0.1667, 0.3865], ["Ga", 0.5, 0.5, 0.3865], ["Ga", 0.6667, 0.8333, 0.3865], ["Ga", 0.5, 0.0, 0.3865], ["Ga", 0.6667, 0.3333, 0.3865], ["Ga", 0.8333, 0.6667, 0.3865], ["Ga", 0.8333, 0.1667, 0.3865], ["N", 0.1667, 0.6667, 0.3725], ["N", 0.3333, 1.0, 0.3725], ["N", 0.1667, 0.1667, 0.3725], ["N", 0.3333, 0.5, 0.3725], ["N", 0.5, 0.8333, 0.3725], ["N", 0.5, 0.3333, 0.3725], ["N", 0.6667, 0.6667, 0.3725], ["N", 0.8333, 1.0, 0.3725], ["N", 0.6667, 0.1667, 0.3725], ["N", 0.8333, 0.5, 0.3725], ["N", 0.0, 0.8333, 0.3725], ["N", 1.0, 0.3333, 0.3725], ["H", 0.3333, 1.0, 0.3502], ["H", 0.1667, 0.1667, 0.3502], ["H", 0.3333, 0.5, 0.3502], ["H", 0.5, 0.8333, 0.3502], ["H", 0.6667, 0.6667, 0.3502], ["H", 0.6667, 0.1667, 0.3502], ["H", 0.8333, 0.5, 0.3502], ["H", 0.0, 0.8333, 0.3502], ["H", 1.0, 0.3333, 0.3502], ["Ga", 0.0021, 0.5077, 0.0004], ["Ga", 0.1705, 0.8412, 0.0001], ["Ga", 0.002, 0.0052, 0.0005], ["Ga", 0.1636, 0.3355, 0.9996], ["Ga", 0.3327, 0.6728, 0.0008], ["Ga", 0.3386, 0.1704, 0.9978], ["Ga", 0.5077, 0.5046, 0.0023], ["Ga", 0.6714, 0.8394, 0.0009], ["Ga", 0.5049, 0.0055, 0.9976], ["Ga", 0.6713, 0.3396, 0.0002], ["Ga", 0.8375, 0.6755, 0.0021], ["Ga", 0.8351, 0.1706, 0.9988], ["N", 0.1689, 0.6737, 0.015], ["N", 0.3394, 0.0051, 0.0132], ["N", 0.1716, 0.1715, 0.013], ["N", 0.3351, 0.5035, 0.0127], ["N", 0.5028, 0.8385, 0.0134], ["N", 0.5024, 0.3347, 0.0141], ["N", 0.6711, 0.6746, 0.0159], ["N", 0.8369, 0.0062, 0.0144], ["N", 0.6696, 0.172, 0.0133], ["N", 0.8353, 0.5066, 0.0144], ["N", 0.0052, 0.8405, 0.0146], ["N", 0.9985, 0.3387, 0.014], ["Ga", 0.1668, 0.6677, 0.0571], ["Ga", 0.3348, 0.001, 0.056], ["Ga", 0.1679, 0.1673, 0.0561], ["Ga", 0.333, 0.5002, 0.0563], ["Ga", 0.5005, 0.8347, 0.0564], ["Ga", 0.4999, 0.3325, 0.0567], ["Ga", 0.6675, 0.6682, 0.0577], ["Ga", 0.834, 0.0011, 0.0568], ["Ga", 0.667, 0.167, 0.0561], ["Ga", 0.8335, 0.5005, 0.0569], ["Ga", 0.0011, 0.8344, 0.057], ["Ga", 0.9992, 0.3337, 0.0565], ["N", 0.0, 0.5, 0.0708], ["N", 0.1667, 0.8333, 0.0708], ["N", 0.0, 0.0, 0.0708], ["N", 0.1667, 0.3333, 0.0708], ["N", 0.3333, 0.6667, 0.0708], ["N", 0.3333, 0.1667, 0.0708], ["N", 0.5, 0.5, 0.0708], ["N", 0.6667, 0.8333, 0.0708], ["N", 0.5, 0.0, 0.0708], ["N", 0.6667, 0.3333, 0.0708], ["N", 0.8333, 0.6667, 0.0708], ["N", 0.8333, 0.1667, 0.0708], ["Ga", 0.0, 0.5, 0.1136], ["Ga", 0.1667, 0.8333, 0.1136], ["Ga", 0.0, 0.0, 0.1136], ["Ga", 0.1667, 0.3333, 0.1136], ["Ga", 0.3333, 0.6667, 0.1136], ["Ga", 0.3333, 0.1667, 0.1136], ["Ga", 0.5, 0.5, 0.1136], ["Ga", 0.6667, 0.8333, 0.1136], ["Ga", 0.5, 0.0, 0.1136], ["Ga", 0.6667, 0.3333, 0.1136], ["Ga", 0.8333, 0.6667, 0.1136], ["Ga", 0.8333, 0.1667, 0.1136], ["N", 0.1667, 0.6667, 0.1276], ["N", 0.3333, 1.0, 0.1276], ["N", 0.1667, 0.1667, 0.1276], ["N", 0.3333, 0.5, 0.1276], ["N", 0.5, 0.8333, 0.1276], ["N", 0.5, 0.3333, 0.1276], ["N", 0.6667, 0.6667, 0.1276], ["N", 0.8333, 1.0, 0.1276], ["N", 0.6667, 0.1667, 0.1276], ["N", 0.8333, 0.5, 0.1276], ["N", 0.0, 0.8333, 0.1276], ["N", 1.0, 0.3333, 0.1276], ["Ga", 0.1667, 0.6667, 0.1704], ["Ga", 0.3333, 1.0, 0.1704], ["Ga", 0.1667, 0.1667, 0.1704], ["Ga", 0.3333, 0.5, 0.1704], ["Ga", 0.5, 0.8333, 0.1704], ["Ga", 0.5, 0.3333, 0.1704], ["Ga", 0.6667, 0.6667, 0.1704], ["Ga", 0.8333, 1.0, 0.1704], ["Ga", 0.6667, 0.1667, 0.1704], ["Ga", 0.8333, 0.5, 0.1704], ["Ga", 0.0, 0.8333, 0.1704], ["Ga", 1.0, 0.3333, 0.1704], ["N", 0.0, 0.5, 0.1844], ["N", 0.1667, 0.8333, 0.1844], ["N", 0.0, 0.0, 0.1844], ["N", 0.1667, 0.3333, 0.1844], ["N", 0.3333, 0.6667, 0.1844], ["N", 0.3333, 0.1667, 0.1844], ["N", 0.5, 0.5, 0.1844], ["N", 0.6667, 0.8333, 0.1844], ["N", 0.5, 0.0, 0.1844], ["N", 0.6667, 0.3333, 0.1844], ["N", 0.8333, 0.6667, 0.1844], ["N", 0.8333, 0.1667, 0.1844], ["Ga", 0.0, 0.5, 0.2273], ["Ga", 0.1667, 0.8333, 0.2273], ["Ga", 0.0, 0.0, 0.2273], ["Ga", 0.1667, 0.3333, 0.2273], ["Ga", 0.3333, 0.6667, 0.2273], ["Ga", 0.3333, 0.1667, 0.2273], ["Ga", 0.5, 0.5, 0.2273], ["Ga", 0.6667, 0.8333, 0.2273], ["Ga", 0.5, 0.0, 0.2273], ["Ga", 0.6667, 0.3333, 0.2273], ["Ga", 0.8333, 0.6667, 0.2273], ["Ga", 0.8333, 0.1667, 0.2273], ["N", 0.1667, 0.6667, 0.2413], ["N", 0.3333, 1.0, 0.2413], ["N", 0.1667, 0.1667, 0.2413], ["N", 0.3333, 0.5, 0.2413], ["N", 0.5, 0.8333, 0.2413], ["N", 0.5, 0.3333, 0.2413], ["N", 0.6667, 0.6667, 0.2413], ["N", 0.8333, 1.0, 0.2413], ["N", 0.6667, 0.1667, 0.2413], ["N", 0.8333, 0.5, 0.2413], ["N", 0.0, 0.8333, 0.2413], ["N", 1.0, 0.3333, 0.2413], ["H", 0.3333, 1.0, 0.2636], ["H", 0.1667, 0.1667, 0.2636], ["H", 0.3333, 0.5, 0.2636], ["H", 0.5, 0.8333, 0.2636], ["H", 0.6667, 0.6667, 0.2636], ["H", 0.6667, 0.1667, 0.2636], ["H", 0.8333, 0.5, 0.2636], ["H", 0.0, 0.8333, 0.2636], ["H", 1.0, 0.3333, 0.2636], ["Tb", 0.5266, 0.1968, 0.9264], ["Ti", 0.7452, 0.6569, 0.8167], ["O", 0.0152, 0.5852, 0.7586], ["O", 0.9744, 0.9285, 0.7627], ["Tb", 0.4904, 0.655, 0.9367], ["Ti", 0.2627, 0.2304, 0.7963], ["O", 0.7033, 0.4818, 0.8251], ["O", 0.6847, 0.3232, 0.8782], ["O", 0.019, 0.5523, 0.9613], ["Ti", 0.151, 0.1694, 0.6723], ["O", 0.2657, 0.0608, 0.7765], ["Ti", 0.6592, 0.9975, 0.9317], ["O", 0.8639, 0.7342, 0.8552], ["O", 0.9744, 0.857, 0.9085], ["O", 0.8342, 0.9153, 0.7132], ["O", 0.7884, 0.1369, 0.6525], ["O", 0.5149, 0.0925, 0.758], ["O", 0.5332, 0.8354, 0.9088], ["Ti", 0.4002, 0.0178, 0.7907], ["O", 0.6838, 0.3658, 0.9594], ["Tb", 0.8923, 0.4855, 0.8037], ["O", 0.3279, 0.5536, 0.9044], ["O", 0.3372, 0.1169, 0.8944], ["O", 0.8487, 0.5663, 0.9062], ["O", 0.5817, 0.4009, 0.7285], ["O", 0.7345, 0.6832, 0.7443], ["O", 0.6543, 0.1104, 0.9052], ["O", 0.3798, 0.8164, 0.6986], ["O", 0.9666, 0.5546, 0.8591], ["Ti", 0.6969, 0.5214, 0.9407], ["O", 0.6873, 0.8356, 0.6567], ["O", 0.9203, 0.7058, 0.7993], ["O", 0.7865, 0.606, 0.6534], ["O", 0.8026, 0.0676, 0.7585], ["Tb", 0.0339, 0.1529, 0.7406], ["O", 0.9845, 0.1766, 0.6936], ["O", 0.1669, 0.4159, 0.861], ["O", 0.5355, 0.0245, 0.9575], ["O", 0.9647, 0.3602, 0.9161], ["Ti", 0.3144, 0.9323, 0.6827], ["O", 0.8264, 0.1499, 0.9587], ["O", 0.319, 0.6086, 0.7532], ["Tb", 0.641, 0.1255, 0.8522], ["O", 0.238, 0.1259, 0.8317], ["O", 0.5511, 0.5263, 0.9634], ["Ti", 0.1646, 0.6892, 0.9436], ["O", 0.8729, 0.2622, 0.8629], ["O", 0.6953, 0.693, 0.9138], ["O", 0.3447, 0.3211, 0.7611], ["O", 0.2752, 0.1184, 0.6547], ["Ti", 0.1313, 0.5091, 0.7643], ["Tb", 0.0219, 0.9452, 0.8179], ["Tb", 0.6554, 0.5112, 0.8745], ["O", 0.2018, 0.3276, 0.6526], ["O", 0.8339, 0.6954, 0.9616], ["Tb", 0.087, 0.8108, 0.7562], ["O", 0.3475, 0.1608, 0.9577], ["O", 0.5528, 0.5833, 0.7982], ["O", 0.4203, 0.4265, 0.864], ["O", 0.9782, 0.496, 0.6533], ["Ti", 0.834, 0.0311, 0.6798], ["O", 0.2839, 0.3901, 0.813], ["O", 0.9912, 0.9927, 0.96], ["Ti", 0.9865, 0.2282, 0.9337], ["O", 0.4117, 0.6945, 0.8303], ["O", 0.6547, 0.9308, 0.8454], ["Ti", 0.4323, 0.5373, 0.8306], ["O", 0.4581, 0.1165, 0.8249], ["O", 0.5345, 0.6731, 0.7036], ["O", 0.7938, 0.2199, 0.8102], ["O", 0.2823, 0.8348, 0.7789], ["O", 0.7583, 0.3124, 0.7014], ["O", 0.5889, 0.792, 0.7648], ["Ti", 0.2601, 0.3847, 0.8871], ["Tb", 0.7879, 0.8813, 0.8735], ["O", 0.1353, 0.2222, 0.9089], ["Ti", 0.8757, 0.3964, 0.8848], ["Tb", 0.354, 0.7443, 0.8765], ["Ti", 0.9938, 0.7132, 0.881], ["O", 0.1181, 0.3165, 0.9609], ["O", 0.6231, 0.6723, 0.8476], ["Tb", 0.4353, 0.836, 0.746], ["O", 0.0739, 0.457, 0.8023], ["O", 0.6732, 0.3127, 0.6518], ["Tb", 0.49, 0.5508, 0.7503], ["O", 0.2072, 0.176, 0.7099], ["O", 0.7741, 0.8457, 0.8025], ["Ti", 0.7519, 0.4211, 0.7308], ["O", 0.3935, 0.6666, 0.6507], ["O", 0.4177, 0.9564, 0.8662], ["O", 0.2304, 0.9258, 0.718], ["O", 0.6572, 0.0021, 0.6967], ["Ti", 0.783, 0.8594, 0.7559], ["O", 0.1761, 0.8463, 0.9591], ["O", 0.3197, 0.6832, 0.96], ["Ti", 0.7122, 0.1463, 0.7757], ["Ti", 0.3086, 0.0368, 0.8581], ["Ti", 0.5956, 0.8294, 0.8122], ["Tb", 0.3836, 0.1764, 0.7327], ["Ti", 0.5063, 0.7822, 0.6777], ["O", 0.5574, 0.4103, 0.9158], ["Ti", 0.8268, 0.4699, 0.6707], ["O", 0.9519, 0.0423, 0.8475], ["O", 0.8549, 0.577, 0.706], ["O", 0.4915, 0.9855, 0.6526], ["Ti", 0.8427, 0.8434, 0.9377], ["O", 0.9802, 0.0133, 0.6547], ["O", 0.1863, 0.8298, 0.6555], ["Tb", 0.1688, 0.0514, 0.9278], ["O", 0.0584, 0.3542, 0.7451], ["O", 0.7613, 0.3386, 0.7653], ["O", 0.1386, 0.8739, 0.8562], ["O", 0.4739, 0.1166, 0.6948], ["Tb", 0.0188, 0.2616, 0.8294], ["O", 0.8305, 0.0003, 0.9161], ["O", 0.5636, 0.9706, 0.7959], ["O", 0.1595, 0.7188, 0.903], ["Tb", 0.7475, 0.705, 0.6943], ["O", 0.6766, 0.8422, 0.9601], ["O", 0.0786, 0.158, 0.7916], ["Ti", 0.6321, 0.1381, 0.6773]]}, "definitions": "The barrier for holes is the channel's valence edge less the insulator's, and that for electrons is the insulator's conduction edge less the channel's. By our own rule, the glass's valence edge passes over one filled level for every 20 anions, which in oxides usually puts it 0.2 to 0.7 eV under the highest, and with nitrogen can put it further. Its conduction edge passes over up to as many empty levels that are spread over fewer than ten atoms.", "run_times": ["r²SCAN and HSE06 on the channel's crystal in our DFT code (4 atoms): 11 s on 16 vCPUs (Intel Xeon).", "melt, quench and vibrations of the glass with PET-MAD, 6 runs (98 atoms): 2,085 to 2,365 s each on 4 vCPUs (AMD EPYC).", "r²SCAN relaxation of the glass in our DFT code, 6 runs (98 atoms): 110 to 521 s each on 16 vCPUs (AMD EPYC, Intel Xeon).", "levels of the glass in our DFT code, once with HSE06 and twice with dielectric-dependent PBE0, 6 runs (98 atoms): 219 to 518 s each on 16 vCPUs (AMD EPYC, Intel Xeon).", "melt and quench of the insulator on the channel with PET-MAD, 10 runs (289 atoms): 885 to 2,117 s each on 16 vCPUs (AMD EPYC, Intel Xeon).", "r²SCAN relaxation of the stack in our DFT code, 10 runs (379 atoms): 590 to 1,278 s each on 16 vCPUs (AMD EPYC, Intel Xeon)."]}